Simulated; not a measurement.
{"series": "Ions by the loss of F from AlF₃₋ₙ(OH)ₙ, in the gas", "what_changes": "the number of F ligands that OH replaces, n", "about": "These values are gathered from the members' own records, and the series may have further members that aren't given here. A pair of members is compared in the methods that have both. The methods disagree on it if two put it in opposite orders, each by more than any stated margin, and it's otherwise too close to tell if one is within that margin. Signs are counted likewise. A percentage is null where the mean size is within the margin. Agreement between methods doesn't show that they're right.", "quantities": [{"quantity": "the threshold at 0 K of dissociative attachment, with the electron on what is lost, in eV", "methods_and_checks": ["A threshold is the least energy that an electron has to bring for the parts at rest, with no barrier or resonance calculated, and a negative one means that the step gives out energy. Single points in PySCF, in a triple-zeta basis with diffuse functions (quadruple zeta for CCSD(T)), on ωB97X-D3(BJ) structures, with a shared spin–orbit shift and, unless the value is vertical, zero-point energy. A member may never have been made. Each ion has the lowest form that any start reached. Other isomers weren't searched for, and may lie lower. Thresholds of attachment aren't checked against measurements."], "members": [{"member": "e⁻ + AlF3 → AlF2 + F⁻", "ωB97M-V": 3.31, "PBE0-D3(BJ)": 3.14, "r²SCAN-D4": 3.2, "B2GP-PLYP-D3(BJ)": 3.23, "CCSD(T)": 3.35}, {"member": "e⁻ + AlF(OH)2 → Al(OH)2 + F⁻", "ωB97M-V": 3.44, "PBE0-D3(BJ)": 3.25, "r²SCAN-D4": 3.3, "B2GP-PLYP-D3(BJ)": 3.36, "CCSD(T)": 3.46}], "agreement": {"margin": 0.05, "all methods": {"on_each_member's_sign": {"agree": 2, "disagree": 0}, "on_each_pair's_order": {"agree": 1, "disagree": 0}}, "PBE0-D3(BJ) against ωB97M-V": {"on_each_member's_sign": {"agree": 2, "disagree": 0}, "on_each_pair's_order": {"agree": 1, "disagree": 0}, "mean_difference": -0.18, "mean_absolute_difference_as_percent_of_the_mean_size": 5.3, "mean_absolute_difference_in_changes_between_members_as_percent_of_their_mean_size": 15.4}, "r²SCAN-D4 against ωB97M-V": {"on_each_member's_sign": {"agree": 2, "disagree": 0}, "on_each_pair's_order": {"agree": 1, "disagree": 0}, "mean_difference": -0.125, "mean_absolute_difference_as_percent_of_the_mean_size": 3.7, "mean_absolute_difference_in_changes_between_members_as_percent_of_their_mean_size": 23.1}, "B2GP-PLYP-D3(BJ) against ωB97M-V": {"on_each_member's_sign": {"agree": 2, "disagree": 0}, "on_each_pair's_order": {"agree": 1, "disagree": 0}, "mean_difference": -0.08, "mean_absolute_difference_as_percent_of_the_mean_size": 2.4, "mean_absolute_difference_in_changes_between_members_as_percent_of_their_mean_size": 0.0}, "CCSD(T) against ωB97M-V": {"on_each_member's_sign": {"agree": 2, "disagree": 0}, "on_each_pair's_order": {"agree": 1, "disagree": 0}, "mean_difference": 0.03, "mean_absolute_difference_as_percent_of_the_mean_size": 0.9, "mean_absolute_difference_in_changes_between_members_as_percent_of_their_mean_size": 15.4}}}, {"quantity": "the threshold at 0 K of dissociative ionisation, in eV", "methods_and_checks": ["A threshold is the least energy that an electron has to bring for the parts at rest, with no barrier or resonance calculated, and a negative one means that the step gives out energy. Single points in PySCF, in a triple-zeta basis with diffuse functions (quadruple zeta for CCSD(T)), on ωB97X-D3(BJ) structures, with a shared spin–orbit shift and, unless the value is vertical, zero-point energy. A member may never have been made. Each ion has the lowest form that any start reached. Other isomers weren't searched for, and may lie lower. The check that follows covers only the members that are marked as within it. On 16 measured thresholds of dissociative ionisation (of halomethanes, three hydrides and three carbonyls), ωB97M-V is off by a mean of 0.25 eV (2.1%), which passes the limit of 3% that was set beforehand, as do its trends."], "members": [{"member": "e⁻ + AlF3 → AlF2⁺ + F + 2 e⁻", "ωB97M-V": 15.22, "PBE0-D3(BJ)": 15.16, "r²SCAN-D4": 15.29, "B2GP-PLYP-D3(BJ)": 15.25, "CCSD(T)": 15.32}, {"member": "e⁻ + AlF(OH)2 → Al(OH)2⁺ + F + 2 e⁻", "note": "Al(OH)2⁺ keeps 2 imaginary modes, of up to 89i cm⁻¹, which pushing the atoms that way didn't remove.", "ωB97M-V": 13.92, "PBE0-D3(BJ)": 13.86, "r²SCAN-D4": 14.0, "B2GP-PLYP-D3(BJ)": 13.94, "CCSD(T)": 14.05}], "agreement": {"margin": 0.05, "all methods": {"on_each_member's_sign": {"agree": 2, "disagree": 0}, "on_each_pair's_order": {"agree": 1, "disagree": 0}}, "PBE0-D3(BJ) against ωB97M-V": {"on_each_member's_sign": {"agree": 2, "disagree": 0}, "on_each_pair's_order": {"agree": 1, "disagree": 0}, "mean_difference": -0.06, "mean_absolute_difference_as_percent_of_the_mean_size": 0.4, "mean_absolute_difference_in_changes_between_members_as_percent_of_their_mean_size": 0.0}, "r²SCAN-D4 against ωB97M-V": {"on_each_member's_sign": {"agree": 2, "disagree": 0}, "on_each_pair's_order": {"agree": 1, "disagree": 0}, "mean_difference": 0.075, "mean_absolute_difference_as_percent_of_the_mean_size": 0.5, "mean_absolute_difference_in_changes_between_members_as_percent_of_their_mean_size": 0.8}, "B2GP-PLYP-D3(BJ) against ωB97M-V": {"on_each_member's_sign": {"agree": 2, "disagree": 0}, "on_each_pair's_order": {"agree": 1, "disagree": 0}, "mean_difference": 0.025, "mean_absolute_difference_as_percent_of_the_mean_size": 0.2, "mean_absolute_difference_in_changes_between_members_as_percent_of_their_mean_size": 0.8}, "CCSD(T) against ωB97M-V": {"on_each_member's_sign": {"agree": 2, "disagree": 0}, "on_each_pair's_order": {"agree": 1, "disagree": 0}, "mean_difference": 0.115, "mean_absolute_difference_as_percent_of_the_mean_size": 0.8, "mean_absolute_difference_in_changes_between_members_as_percent_of_their_mean_size": 2.3}}}, {"quantity": "the threshold at 0 K of dissociative attachment, with the electron on what remains, in eV", "methods_and_checks": ["A threshold is the least energy that an electron has to bring for the parts at rest, with no barrier or resonance calculated, and a negative one means that the step gives out energy. Single points in PySCF, in a triple-zeta basis with diffuse functions (quadruple zeta for CCSD(T)), on ωB97X-D3(BJ) structures, with a shared spin–orbit shift and, unless the value is vertical, zero-point energy. A member may never have been made. Each ion has the lowest form that any start reached. Other isomers weren't searched for, and may lie lower. Thresholds of attachment aren't checked against measurements."], "members": [{"member": "e⁻ + AlF3 → AlF2⁻ + F", "ωB97M-V": 4.56, "PBE0-D3(BJ)": 4.46, "r²SCAN-D4": 4.71, "B2GP-PLYP-D3(BJ)": 4.7, "CCSD(T)": 4.69}, {"member": "e⁻ + AlF(OH)2 → Al(OH)2⁻ + F", "ωB97M-V": 5.28, "PBE0-D3(BJ)": 5.15, "r²SCAN-D4": 5.36, "B2GP-PLYP-D3(BJ)": 5.38, "CCSD(T)": 5.34}], "agreement": {"margin": 0.05, "all methods": {"on_each_member's_sign": {"agree": 2, "disagree": 0}, "on_each_pair's_order": {"agree": 1, "disagree": 0}}, "PBE0-D3(BJ) against ωB97M-V": {"on_each_member's_sign": {"agree": 2, "disagree": 0}, "on_each_pair's_order": {"agree": 1, "disagree": 0}, "mean_difference": -0.115, "mean_absolute_difference_as_percent_of_the_mean_size": 2.3, "mean_absolute_difference_in_changes_between_members_as_percent_of_their_mean_size": 4.2}, "r²SCAN-D4 against ωB97M-V": {"on_each_member's_sign": {"agree": 2, "disagree": 0}, "on_each_pair's_order": {"agree": 1, "disagree": 0}, "mean_difference": 0.115, "mean_absolute_difference_as_percent_of_the_mean_size": 2.3, "mean_absolute_difference_in_changes_between_members_as_percent_of_their_mean_size": 9.7}, "B2GP-PLYP-D3(BJ) against ωB97M-V": {"on_each_member's_sign": {"agree": 2, "disagree": 0}, "on_each_pair's_order": {"agree": 1, "disagree": 0}, "mean_difference": 0.12, "mean_absolute_difference_as_percent_of_the_mean_size": 2.4, "mean_absolute_difference_in_changes_between_members_as_percent_of_their_mean_size": 5.6}, "CCSD(T) against ωB97M-V": {"on_each_member's_sign": {"agree": 2, "disagree": 0}, "on_each_pair's_order": {"agree": 1, "disagree": 0}, "mean_difference": 0.095, "mean_absolute_difference_as_percent_of_the_mean_size": 1.9, "mean_absolute_difference_in_changes_between_members_as_percent_of_their_mean_size": 9.7}}}]}